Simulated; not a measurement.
{"formula": "Ge4Se3S", "space_group": "P-1", "property": "a calculation that gave no result", "of": {"calculation": "a search for hops corrected by DFT", "settings": {"ion": "Ge", "by": "interstitial", "directions": 1}}, "method": {"name": "a search for hops corrected by DFT, for the crystal as relaxed in r²SCAN+rVV10", "program": "UPET 0.3.1, and the DFT code"}, "notes": ["The remaining notes are on the crystal's structure and ground state.", "The gap in r²SCAN+rVV10 is typically 20 to 30% too narrow, by our tests."], "structure": {"cell": {"a": 5.877, "b": 5.877, "c": 11.481, "alpha": 101.78, "beta": 102.24, "gamma": 100.62}, "sites": [["Ge", "2i", 0.1279, 0.2457, 0.1247], ["Ge", "2i", 0.2415, 0.6162, 0.6207], ["Ge", "2i", 0.244, 0.8698, 0.3799], ["Ge", "2i", 0.3624, 0.255, 0.8678], ["Se", "2i", 0.2074, 0.6968, 0.1511], ["Se", "2i", 0.2975, 0.8065, 0.8499], ["Se", "2i", 0.3034, 0.2988, 0.3547], ["S", "2i", 0.1889, 0.2113, 0.6501]], "relaxed_in": "r²SCAN+rVV10", "starting_structure": "an ordered model of a disordered alloy, made by putting other elements into a structure from the Materials Project or the Crystallography Open Database and relaxing it with the learned potential PET-OMat"}, "ground_state": {"method": "r²SCAN+rVV10", "program": "dft", "energy_above_hull_meV_per_atom": 31, "magnetic_order": "none"}, "notes_on_the_results": {"notes": ["No barrier is given for interstitial Ge, since one candidate hop's saddle wasn't reached or wasn't sought, and the learned potential's rough energy halfway along it leaves open that this hop gives a lower path. The search ran in the learned potential PET-OMat, in a supercell of 64 atoms that repeats every 11.8 Å, with the crystal's lattice held. The interstitial is made by adding Ge²⁺, against a uniform background charge. Ge has covalent bonds here, so a real interstitial may take a lower charge. As the potential relaxes it in this supercell, without DFT, the interstitial can rest in several forms. The lowest turned up only along one of the paths, and is at (0.01, 0.65, 0.42), with 1 S at 2.36 Å and 3 Se at 3.01 to 3.52 Å. Form A, which is 0.08 eV higher, is spread out, with 3 Ge atoms off their sites in place of 2, whose sites span 4.07 Å. Form B, which is 0.15 eV higher, is a pair of Ge atoms 2.53 Å apart that share one Ge2 site. Form C, which is 0.19 eV higher, is at (0.06, 0.79, 0.51), with 2 S at 2.56 to 2.67 Å and 1 Se at 2.91 Å. Form D, which is 0.20 eV higher, is a pair of Ge atoms 2.52 Å apart that share one Ge3 site. In r²SCAN+rVV10, form B is the lowest, and form A is 0.03 eV higher, the form that turned up along a path is 0.09 eV higher and form C is 0.11 eV higher. Energies are counted from the interstitial's lowest form, and the potential's values, in the same supercell, are in brackets. Those values, all of the potential's other figures below and the lengths of the hops come from structures that the potential relaxed and DFT didn't. The potential's figures are counted from its own lowest form, which it puts 0.15 eV below the one that is lowest in r²SCAN+rVV10. The interstitial's hops calculated in r²SCAN+rVV10 are one from form B to form A, in which 4 atoms move together, by 1.32, 1.03, 0.92 and 0.87 Å, with its saddle at 0.20 eV (0.21); one from form B to form C, in which 2 atoms move together, by 1.54 and 1.44 Å, at 0.28 eV (0.28); one from form B to form C, in which 3 atoms move together, by 2.65, 2.07 and 1.32 Å, at 0.33 eV (0.21). The potential's own energies, on structures that it relaxed and DFT didn't, give 0.28 eV in this supercell. Taken as they stand, DFT's give a path along [110] at 0.28 eV. That figure fails a check, so it may be far off, and doesn't count as a value. The path also needs 1 other kind of hop, with a lower saddle, which only the potential calculated. Within one search, any second potential only recalculates the energies, with no atom moved, and its figures aren't given here."]}, "run_times": {"this_calculation": ["The learned potential PET-MAD, relaxations and nudged elastic bands for an interstitial's hops, then single points of the smaller cell in PET-OMat (65 atoms, at least 13 paths, minima and saddles relaxed again with 321 atoms): 61 min on 16 vCPUs (AMD EPYC).", "The learned potential PET-OMat, relaxations and nudged elastic bands for an interstitial's hops, then single points of the smaller cell in PET-MAD (65 atoms, at least 15 paths, minima and saddles relaxed again with 321 atoms): 30 min on 16 vCPUs (Intel Xeon).", "The learned potential PET-OMat, finite-difference Hessian to precondition DFT's steps, 7 runs (65 atoms): 22 to 45 s each on 4 vCPUs, summing to 4.2 min.", "r²SCAN+rVV10 single point, 23 runs (65 atoms, 1 k-point, charged cell): 33 to 49 s each on 4 vCPUs (AMD EPYC), summing to 17 min.", "Together these used 26 vCPU-hours."]}}